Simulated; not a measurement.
{"formula": "C16H12AgClN2O4S", "space_group": "P-1", "property": "band gap", "method": {"name": "HSE06, without phonons or spin–orbit coupling, but for the values that name the coupling", "program": "dft", "known_error": "In our tests on 80 compounds of Cu or Ag, HSE06 missed the measured gap by 0.35 eV on average, and was usually too narrow."}, "notes": ["HSE06's band edges were sought on its k-mesh, at points where the ground state's bands lie at or near their edges, and where its own levels pointed to a narrower gap. So a place that symmetry doesn't fix is usually taken from those bands, and is only rough.", "Coordinates of k are in the reciprocal axes of the conventional cell."], "structure": {"cell": {"a": 7.025, "b": 8.065, "c": 16.248, "alpha": 103.11, "beta": 90.8, "gamma": 116.12}, "sites": [["Ag", "2i", 0.1791, 0.0431, 0.2439], ["C", "2i", 0.0468, 0.4226, 0.3579], ["C", "2i", 0.08, 0.3417, 0.4208], ["C", "2i", 0.1206, 0.6993, 0.7169], ["C", "2i", 0.1692, 0.6181, 0.3661], ["C", "2i", 0.1667, 0.3973, 0.1629], ["C", "2i", 0.2112, 0.3084, 0.008], ["C", "2i", 0.2293, 0.4539, 0.4919], ["C", "2i", 0.2774, 0.3354, 0.0935], ["C", "2i", 0.3219, 0.7318, 0.4361], ["C", "2i", 0.317, 0.255, 0.9441], ["C", "2i", 0.3505, 0.6501, 0.4995], ["C", "2i", 0.397, 0.8296, 0.0976], ["C", "2i", 0.444, 0.7524, 0.9484], ["C", "2i", 0.4504, 0.3041, 0.1145], ["C", "2i", 0.4978, 0.7674, 0.5737], ["C", "2i", 0.5104, 0.7764, 0.0339], ["O", "2i", 0.1237, 0.2853, 0.7576], ["O", "2i", 0.1515, 0.1396, 0.6167], ["O", "2i", 0.4116, 0.4535, 0.6869], ["O", "2i", 0.3953, 0.1884, 0.7329], ["N", "2i", 0.2983, 0.8714, 0.147], ["N", "2i", 0.3855, 0.1357, 0.3649], ["H", "2i", -0.0141, 0.1898, 0.4147], ["H", "2i", 0.0774, 0.3329, 0.9911], ["H", "2i", 0.0787, 0.4668, 0.1422], ["H", "2i", 0.1432, 0.6825, 0.3182], ["H", "2i", 0.185, 0.6165, 0.7414], ["H", "2i", 0.2513, 0.8211, 0.7017], ["H", "2i", 0.2512, 0.3925, 0.5417], ["H", "2i", 0.2803, 0.4938, 0.2192], ["H", "2i", 0.2695, 0.24, 0.8781], ["H", "2i", 0.3109, 0.7781, 0.932], ["H", "2i", 0.4178, 0.8824, 0.4413], ["H", "2i", 0.4966, 0.6719, 0.819], ["S", "2i", 0.0279, 0.8133, 0.807], ["Cl", "2i", 0.2718, 0.2658, 0.6975]], "relaxed_in": "r²SCAN+rVV10", "starting_structure": "a measured one from the Crystallography Open Database"}, "values": {"band_gap_eV": 3.76, "gap_type": "indirect, but nearly direct", "valence_top_at": "zone-boundary point k = (0, 0.5, −0.5)", "conduction_bottom_at": "zone-boundary point k = (0, 0.5, 0)", "least_direct_gap_eV": 3.79, "least_direct_gap_at": "near k = (0.06, −0.55, 0.27)", "band_gap_with_spin_orbit_eV": 3.75}, "ground_state": {"method": "r²SCAN+rVV10", "program": "dft", "energy_above_hull_meV_per_atom": 496, "band_gap_eV": 2.86, "magnetic_order": "none"}, "notes_on_the_results": {"notes": ["At their nearest, the two edges' k-points lie 0.20 Å⁻¹ apart.", "The gap with spin–orbit coupling is HSE06's, less the 0.01 eV that the coupling takes from the gap in r²SCAN on this structure.", "The remaining notes are on the crystal's structure and ground state.", "Its volume ends 5% smaller than in the measured structure from which it began. The calculation leaves out thermal and zero-point expansion."]}, "run_times": {"this_property": ["HSE06 single point with band energies (74 atoms, 12 k-points, bands at 7 k-points): 35 s on 32 vCPUs (AMD EPYC).", "r²SCAN single point, 2 runs (74 atoms): 14 s (16 k-points) and 32 s (60 k-points) on 16 vCPUs (AMD EPYC).", "r²SCAN single point with band energies, 3 runs (74 atoms, 16 k-points): from 13 s (bands at 15 k-points) to 37 s (bands at 67 k-points) on 16 vCPUs (AMD EPYC), summing to 84 s.", "r²SCAN+SOC single point with band energies (74 atoms, 16 k-points, with a search for the band edges over many further k-points): 46 s on 16 vCPUs (AMD EPYC).", "Together these used 66 vCPU-minutes.", "Of these, the runs added for a study of the band edges with spin–orbit coupling (methods run: r²SCAN, r²SCAN+SOC) used 47 vCPU-minutes.", "A calculation may also rest on runs that weren't added for it."]}}